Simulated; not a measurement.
{"formula": "Ru2ZrGe", "space_group": "Fm-3m", "property": "effective masses", "method": {"name": "r²SCAN without spin–orbit coupling or phonons, as the bare bands' conductivity masses, averaged over each edge's carriers at 300 K", "program": "The DFT code and BoltzTraP2 26.3.1", "known_error": "We have no test on the edges of a gap that may lie between d levels, whose masses depend strongly on the functional."}, "notes": ["The distance to the next band is the least at one k-point, among the states within 0.1 eV of the edge.", "Spin–orbit coupling splits a degenerate valence top, and in our tests on nine cubic crystals made the holes' density-of-states mass 1.8 times lighter.", "The remaining notes are on the crystal's structure and ground state.", "In an intermetallic compound, boride, carbide or silicide of a transition metal, the gap in r²SCAN can be too wide as well as too narrow."], "caution": "Some of these results are doubtful; see the notes after them.", "values": {"electron_mass_mₑ": 0.74, "electron_density_of_states_mass_mₑ": 3.5, "effective_density_of_conduction_states_at_300_K_per_cm3": 1.7e+20, "conduction_bottom_at": "X", "distance_to_the_next_conduction_band_eV": 0.0, "hole_mass_mₑ": 0.14, "hole_density_of_states_mass_mₑ": 0.31, "effective_density_of_valence_states_at_300_K_per_cm3": 4.4e+18, "valence_top_at": "Γ", "distance_to_the_next_valence_band_eV": 0.0}, "structure": {"cell": {"a": 6.245}, "sites": [["Ru", "8c", 0.25, 0.25, 0.25], ["Zr", "4a", 0, 0, 0], ["Ge", "4b", 0.5, 0.5, 0.5]], "relaxed_in": "r²SCAN", "starting_structure": "a calculated one from the Materials Project"}, "ground_state": {"method": "r²SCAN", "program": "dft", "energy_above_hull_meV_per_atom": 0, "magnetic_order": "none"}, "notes_on_the_results": {"notes": ["Three bands meet at the valence top.", "The gap of these bands, 0.12 eV, is well under HSE06's with spin–orbit coupling, 0.61, but HSE06 can overstate the gaps of such compounds, so either may be the nearer."]}, "run_times": {"this_property": ["r²SCAN single point with band energies, 7 runs (4 atoms, 7×7×7 k-mesh): from 4 s (bands at 1 k-point) to 9 s (bands at 320 k-points) on 4 vCPUs (AMD EPYC), summing to 47 s.", "BoltzTraP2, band interpolation and Boltzmann transport (4 atoms, 5 bands, 593 irreducible k-points): 44 s on 4 vCPUs (Intel Xeon).", "Together these used 6.1 vCPU-minutes."]}}